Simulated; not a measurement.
{"formula": "Cu2ZrSe3", "space_group": "C2/m", "property": "large polarons", "method": {"name": "r²SCAN, by Fröhlich's model and Feynman's solution of it, from the band masses, the Born charges and the vibrations at Γ", "program": "dft", "known_error": "In our tests on six simple semiconductors and halides, the electrons' coupling lay within 20% of the value that follows from measurements in five (listed by Devreese, arXiv:cond-mat/0004497) and was half of it in CuCl (whose measured phonon we took from memory), and holes, edges of d or f bands and compounds of Pb, Bi or Po weren't tested."}, "notes": ["Spin–orbit coupling is left out. Where an edge is made of the levels of Se, other than s levels, it can change that carrier's mass severalfold, and the other values change with the mass.", "Masses are in electron masses, at the polar phonons' energy from each band edge, and α is the Fröhlich coupling. The model leaves out short-range forces, which can trap a carrier whatever its α.", "Here k is in the reciprocal vectors of the cell that is given.", "The remaining notes are on the crystal's structure and ground state.", "r²SCAN puts Cu's and Ag's filled d levels too high, so such a compound's gap is typically 0.6 to 1.1 eV too narrow, and can close."], "caution": "Some of these results are doubtful; see the notes after them.", "values": {"electron_frohlich_coupling": 0.688, "electron_polaron_binding_meV": 17, "electron_polaron_mass_m_e": 0.95, "hole_frohlich_coupling": 0.554, "hole_polaron_binding_meV": 13, "hole_polaron_mass_m_e": 0.6, "mean_longitudinal_polar_phonon_meV": 24}, "structure": {"cell": {"a": 19.284, "b": 3.878, "c": 6.869, "beta": 97.23}, "sites": [["Cu", "4i", 0.0459, 0, 0.1596], ["Cu", "4i", 0.2899, 0, 0.5619], ["Zr", "4i", 0.3527, 0, 0.9558], ["Se", "4i", 0.0826, 0, 0.8311], ["Se", "4i", 0.2459, 0, 0.2188], ["Se", "4i", 0.4153, 0, 0.6468]], "relaxed_in": "r²SCAN", "starting_structure": "a calculated one, made by putting other elements into a structure from the Materials Project or the Crystallography Open Database and relaxing it with the learned potential PET-OMat"}, "ground_state": {"method": "r²SCAN", "program": "dft", "energy_above_hull_meV_per_atom": 0, "magnetic_order": "none"}, "notes_on_the_results": {"notes": ["ε∞ is 10.44 and ε₀ is 16.0, and 1/ε∞ − 1/ε₀, as a mean over directions, is 0.0305. The longitudinal polar modes that screen most lie between 15 and 34 meV.", "Electrons, at the zone-boundary point k = (0, 0, 0.5): the conductivity mass is 0.81, and α uses ⟨√m⟩² = 0.97. Summed over the polar modes, α is 0.69, and with a mean phonon of 24 meV the length √(ħ/2mω) is 12.8 Å. The polaron is bound by 16.5 meV, and its mass is 0.95. With the band's anisotropy, the coupling is taken to add to the polaron's mass as α = 0.94 would in a round band. By direction and band, the masses run from about 0.41 to 3.1 or more, so one mass stands for them only roughly. Another valley at the zone-boundary point k = (1, 0, 0), 0.13 eV further from the gap, is left out.", "Holes, at Γ: the conductivity mass is 0.52, and α uses ⟨√m⟩² = 0.65. Summed over the polar modes, α is 0.55, and with a mean phonon of 24 meV the length √(ħ/2mω) is 15.6 Å. The polaron is bound by 13.3 meV, and its mass is 0.60. With the band's anisotropy, the coupling is taken to add to the polaron's mass as α = 0.82 would in a round band. By direction and band, the masses run from about 0.23 to 1.4 or more, so one mass stands for them only roughly. Another valley at the zone-boundary point k = (0, 0, 0.5), 0.13 eV further from the gap, is left out.", "With so narrow a calculated gap, ε∞ and a light band's mass can be far off, and the polarons' values with them."]}, "run_times": {"this_property": ["r²SCAN DFPT Γ-point phonons, permittivity and Born charges with their ground state (12 atoms, 160 k-points, 270-point k-mesh for the density and further k-points of its own for the field's response): 2.5 min on 16 vCPUs (AMD EPYC).", "r²SCAN single point with band energies, 7 runs (12 atoms, 135 k-points): from 11 s (bands at 5 k-points) to 63 s (bands at 105 k-points) on 4 vCPUs, summing to 3.8 min.", "Together these used 56 vCPU-minutes."]}}